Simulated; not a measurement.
{"formula": "ZrAl2Ge", "space_group": "I4/mmm", "property": "plasma frequency and Fermi velocity", "method": {"name": "r²SCAN", "program": "The DFT code and BoltzTraP2 26.3.1", "known_error": "In our tests on 28 metals, its plasma frequencies missed the measured ones by 13% in the median and were mostly too high, most of all in the magnets Fe and FeSn, at 1.7 and 2.6 times the measured."}, "notes": ["BoltzTraP2 interpolated the bands from 264 irreducible k-points. The sums over the Fermi surface are at 300 K, without spin–orbit coupling. The plasma frequency is Drude's, unscreened. All electrons are taken to have one mean free path λ, which isn't calculated. Correlations that make electrons heavier are left out."], "values": {"plasma_frequency_eV": 4.53, "rms_fermi_velocity_1e5_m_per_s": 5.86, "resistivity_times_mean_free_path_1e-16_ohm_m2": 14.7, "lowest_plasma_frequency_eV": 4.16, "highest_plasma_frequency_eV": 5.18, "resistivity_times_mean_free_path_along_best_axis_1e-16_ohm_m2": 12.1, "resistivity_times_mean_free_path_along_worst_axis_1e-16_ohm_m2": 16.5}, "structure": {"cell": {"a": 3.885, "c": 9.165}, "sites": [["Zr", "2a", 0, 0, 0], ["Al", "4d", 0, 0.5, 0.25], ["Ge", "2b", 0, 0, 0.5]], "relaxed_in": "r²SCAN", "starting_structure": "a calculated one from the Alexandria database"}, "ground_state": {"method": "r²SCAN", "program": "dft", "energy_above_hull_meV_per_atom": 36, "magnetic_order": "none"}, "notes_on_the_results": {"notes": ["The plasma frequency is 4.16 eV in the ab plane and 5.18 along c, with a root mean square of 4.53. On their own k-mesh, these sums have 0.39 states per eV and atom at the Fermi level.", "The resistivity times λ is 16.5 × 10⁻¹⁶ Ω m² in the ab plane and 12.1 along c, with a harmonic mean of 14.7."]}, "run_times": {"this_property": ["r²SCAN single point with band energies, 3 runs (4 atoms, 600 k-points): from 9 s (bands at 108 k-points) to 13 s (bands at 320 k-points) on 4 vCPUs (AMD EPYC), summing to 33 s.", "BoltzTraP2, band interpolation and Boltzmann transport, 2 runs (4 atoms, 3 bands): 9 s (264 irreducible k-points) and 10 s (108 irreducible k-points) on 4 vCPUs (AMD EPYC).", "Together these used 3.5 vCPU-minutes."]}}